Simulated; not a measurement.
{"formula": "Cs2RbCrO4", "space_group": "C2", "property": "refractive index and optical absorption", "method": {"name": "r²SCAN+U by independent particles, moved to HSE06's gap, without excitons, local fields, phonons or spin–orbit coupling", "program": "dft", "known_error": "We have no test on magnets, and in our tests on 54 other crystals with direct gaps over 1.2 eV, it missed the refractive index measured below the gap by 3% on average."}, "notes": ["The onsets share the error of HSE06's gap. In our tests on 44 magnetic insulators of 3d metals, HSE06 missed the measured gap, mostly an edge of absorption, by 0.7 eV on average, and was usually too wide.", "Coordinates of k are in the reciprocal axes of the conventional cell.", "The remaining notes are on the crystal's structure and ground state.", "r²SCAN+U can choose the wrong magnetic order, or give one to a crystal that really has none.", "With a U, an order of the d orbitals can distort a crystal far more than it really does."], "caution": "Some of these results are doubtful; see the notes after them.", "structure": {"cell": {"a": 10.681, "b": 6.707, "c": 6.357, "beta": 126.27}, "sites": [["Cs", "4c", 0.2413, 0, 0.2448], ["Rb", "2a", 0, 0.4898, 0], ["Cr", "2b", 0, 0.0533, 0.5], ["O", "4c", 0.0022, 0.2002, 0.7213], ["O", "4c", 0.167, 0.9178, 0.6564]], "relaxed_in": "r²SCAN+U (U = 1 eV on Cr)", "starting_structure": "a calculated one from the Open Quantum Materials Database"}, "values": {"refractive_index_at_long_wavelengths": 1.73, "electronic_permittivity": 3.01, "refractive_index_at_589_nm": 1.78, "refractive_index_at_589_nm_by_polarisation": {"at 7° from a": 1.77, "nearly perpendicular to the ab plane": 1.77, "along b": 1.79}, "birefringence_at_long_wavelengths": 0.018, "birefringence_at_589_nm": 0.021, "abbe_number": null, "onset_of_direct_absorption_at_1_per_μm_eV": 2.51, "onset_above_band_gap_eV": 0.12, "onset_of_direct_absorption_at_10_per_μm_eV": 4.99, "direct_absorption_at_589_nm_per_μm": 0, "efficiency_of_an_ideal_solar_cell_0.5_μm_thick_by_direct_absorption_percent": 5.3}, "ground_state": {"method": "r²SCAN+U", "program": "dft", "energy_above_hull_meV_per_atom": 38, "magnetic_order": "ferromagnetic", "kind_of_order_is_decided_in_this_method": false}, "notes_on_the_results": {"notes": ["Every transition is moved up by 1.78 eV, which makes the least direct gap 2.45 eV, as in HSE06. The band gap in HSE06 is 2.39 eV, and without phonons nothing is absorbed between the two.", "The transition across r²SCAN+U's least direct gap, at the zone-boundary point k = (1, 0, −0.5), is forbidden or nearly so: its Kane energy 2|p|²/m is under 0.01 eV. No transition at that point up to 3.0 eV higher has a mean Kane energy of 1 eV.", "The polarisations' onsets lie close together: their spread, from where one reaches 1 per μm to where all do, is 0.05 eV.", "Up to 9 eV, the mean ε₂, smoothed by 0.1 eV, has 6 peaks, of which the lowest in energy and the most prominent are 0.20 at 2.6 eV, 1.7 at 5.1 eV, 1.6 at 6.0 eV and 2.8 at 7.1 eV.", "The mean index rises by 0.0625 from 656 to 486 nm, for an Abbe number of 12.4, which doesn't count, since the crystal absorbs at or near those wavelengths.", "Sunlight (AM1.5G) offers 7.6 mA/cm² above the band gap of 2.39 eV, of which a film 500 nm thick on a mirror, with no reflection at its front, absorbs 2.8 by direct transitions. With only the radiative loss of a perfect absorber with that gap, a film's efficiency would be 5.3%. That is as uncertain as the absorption near the edge.", "The shift exceeds the gap that it corrects, so the strength of the absorption near the edge is uncertain. Where that absorption is strong, the index is uncertain too, even at long wavelengths. In a magnet one shift for all transitions is crude, and those within an ion's own shell, which colour many such crystals, are missing.", "The remaining notes are on the crystal's structure and ground state.", "The crystal's relaxation began in space group Imm2 with 8 atoms in the primitive cell, and didn't keep that symmetry.", "The magnetic order is undecided, since the lowest states are too close to rank with confidence.", "The gap depends on the order: in r²SCAN+U and on the same k-points, another state, with opposed spins and no net moment, has a gap that is 0.13 eV wider.", "In our tests on oxides of tetravalent or pentavalent Cr, so narrow a gap in r²SCAN with a U was typically a quarter of HSE06's. So it may be several times too narrow, though the only one that we could set against measurement was too wide."]}, "run_times": {"this_property": ["HSE06 single point with band energies (8 atoms, 45 k-points, bands at 7 k-points, spin-polarised): 37 s on 16 vCPUs (Intel Xeon).", "r²SCAN+U single point with independent-particle optics (8 atoms, 6×6×6 k-mesh, 73 bands, k·p interpolation between the k-points, spin-polarised): 41 s on 16 vCPUs (Intel Xeon).", "r²SCAN+U single point with independent-particle optics (8 atoms, 6×6×6 k-mesh, 1 k-point for the optics, 18 empty bands, spin-polarised): 50 s on 16 vCPUs (Intel Xeon).", "Together these used 34 vCPU-minutes."]}}